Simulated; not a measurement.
{"formula": "Rb2SiF6", "space_group": "Fm-3m", "property": "electric field gradients and quadrupole couplings", "method": {"name": "r²SCAN", "program": "dft", "known_error": "In our tests on 74 crystals, 83 quadrupole couplings of various elements lay typically 10% from the measured ones, and within 25% four times in five, though small ones can be far off."}, "notes": ["The gradients are for atoms at rest. Vzz is the tensor's principal value of largest size.", "The remaining notes are on the crystal's structure and ground state.", "The gap of a halide in r²SCAN is typically 25 to 35% too narrow, by our tests."], "structure": {"cell": {"a": 8.406}, "sites": [["Rb", "8c", 0.25, 0.25, 0.25], ["Si", "4a", 0, 0, 0], ["F", "24e", 0.202, 0, 0]], "relaxed_in": "r²SCAN", "starting_structure": "a calculated one from the Materials Project"}, "values": {"sites": {"Rb": {"Vzz_1e21_V_per_m2": 0.0}, "Si": {"Vzz_1e21_V_per_m2": 0.0}, "F": {"Vzz_1e21_V_per_m2": 10.9, "asymmetry": 0.0, "Vzz_axis": "along ⟨100⟩ (towards a neighbouring Si)"}}}, "ground_state": {"method": "r²SCAN", "program": "dft", "energy_above_hull_meV_per_atom": 0, "magnetic_order": "none"}, "notes_on_the_results": {"notes": ["Among the atoms of F, Vzz lies along 3 different directions.", "By Löwdin's projections, F's p orbital along the axis of Vzz holds 1.80 electrons, and the two across it 1.95 each on average. These counts move charge from anions to cations, so they compare only between sites with like neighbours, and to about 0.03 electron. In our tests an imbalance of under 0.2 electron followed the gradient poorly."]}, "run_times": {"this_property": ["r²SCAN single point with electric field gradients (9 atoms, 7×7×7 k-mesh): 4 s on 4 vCPUs (AMD EPYC).", "r²SCAN single point (9 atoms, 7×7×7 k-mesh): 4 s on 4 vCPUs (AMD EPYC).", "Together these used 32 vCPU-seconds."]}}